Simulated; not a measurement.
{"formula": "La2MgSb2", "space_group": "P4/mbm", "property": "Bader charges", "method": {"name": "r²SCAN+rVV10, with Bader's analysis of the density", "program": "our DFT code", "known_error": "In our tests on over 100 crystals, our DFT code's and VASP's mean charges of an element differed by 0.01 e in the median, and by about 0.3 e at most, in perchlorates, where our DFT code's match a calculation with all the electrons."}, "notes": ["A Bader charge is not an oxidation state: in a salt it's usually smaller, and in an alloy it also counts how the atoms share the space.", "Our own script averages the atoms' charges, and gives any maximum of the density on a bond between two like atoms of a non-metal or metalloid to those atoms.", "Electrons between the atoms, as in an electride, count as an atom's unless the density has a maximum there.", "The values leave out spin–orbit coupling."], "structure": {"cell": {"a": 8.304, "c": 4.378}, "sites": [["La", "4g", 0.1523, 0.6523, 0], ["Mg", "2b", 0, 0, 0.5], ["Sb", "4h", 0.344, 0.844, 0.5]], "relaxed_in": "r²SCAN+rVV10", "starting_structure": "a calculated one from the Alexandria database"}, "values": {"mean_charges_e": {"La": 1.39, "Mg": 0.87, "Sb": -1.83}, "mean_basin_volumes_Å3": {"La": 24.9, "Mg": 18.1, "Sb": 41.5}}, "ground_state": {"method": "r²SCAN+rVV10", "program": "our DFT code", "energy_above_hull_meV_per_atom": 110, "magnetic_order": "none"}, "run_times": {"this_property": ["Our DFT code, r²SCAN+rVV10 single point with Bader charges (10 atoms, 300 k-points): 67 s on 4 vCPUs (Intel Xeon)."]}}